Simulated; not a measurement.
{"formula": "Ba3(BO3)2", "space_group": "R-3c", "property": "Bader charges", "method": {"name": "r²SCAN, with Bader's analysis of the density", "program": "our DFT code", "known_error": "In our tests on over 100 crystals, our DFT code's and VASP's mean charges of an element differed by 0.01 e in the median, and by about 0.3 e at most, in perchlorates, where our DFT code's match a calculation with all the electrons."}, "notes": ["A Bader charge is not an oxidation state: in a salt it's usually smaller, and in an alloy it also counts how the atoms share the space.", "Our own script averages the atoms' charges, and gives any maximum of the density on a bond between two like atoms of a non-metal or metalloid to those atoms.", "The remaining notes are on the crystal's structure and ground state.", "The gap in r²SCAN is typically 20 to 30% too narrow, by our tests."], "caution": "The crystal's structure or ground state is in some doubt; see the notes after the results.", "values": {"mean_charges_e": {"Ba": 1.6, "B": 2.39, "O": -1.6}, "mean_basin_volumes_Å3": {"Ba": 24.4, "B": 1.7, "O": 16.7}}, "structure": {"cell": {"a": 9.518, "c": 13.515}, "sites": [["Ba", "18e", 0.3487, 0, 0.25], ["B", "12c", 0, 0, 0.114], ["O", "36f", 0.0059, 0.1491, 0.3864]], "relaxed_in": "r²SCAN", "starting_structure": "a calculated one from the Materials Project"}, "ground_state": {"method": "r²SCAN", "program": "our DFT code", "energy_above_hull_meV_per_atom": 7, "magnetic_order": "none"}, "notes_on_the_results": {"notes": ["The remaining notes are on the crystal's structure and ground state.", "The crystal lies 7 meV per atom above another structure of this formula, one from our own calculations in space group C2/c."]}, "run_times": {"this_property": ["Our DFT code, r²SCAN single point with Bader charges (22 atoms, 112 k-points): 33 s on 4 vCPUs (AMD EPYC)."]}}